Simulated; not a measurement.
{"material": "P6₃/mcm Ti₅Si₃(10-10) on Pm-3n V₃Sn(100)", "family": "joints between two conductors", "design": {"substrate": "V3Sn", "film": "Ti5Si3", "fit": 1}, "method": "One abrupt interface between two stoichiometric slabs in vacuum, at 0 K, with the film strained to the substrate. Indices are on the axes of each space group's standard setting. Each crystal was relaxed beforehand in r²SCAN+rVV10 in VASP. The learned potential PET-MAD ranked its faces and endings, and with D3 chose the arrangement, and but for magnetic metals and some other magnets set the film's thinning and inner displacements and each slab's far face, which DFT holds as they are. r²SCAN+rVV10 in our DFT code (PAW, 480 eV, dipole correction) relaxed up to 6 Å on each side of the interface, and the same atoms of each slab alone, for up to three pairs of endings. The values are those of the pair with the highest work of separation less the cost of its two cuts, which is the potential's less what the bare slabs gain in DFT.", "check_against_measurements": {"summary": "The works were compared with published values for 30 pairs. The 6 pairs of solid elements, whose values rest on estimated surface energies, were 0.27 J/m² off (root mean square), but the 24 of a metal on a carbide, nitride or boride, mostly measured as liquid drops and then raised by 28% (the median by which the solid metals' calculated surface energies exceed their liquids' measured surface tensions), were 1.3 J/m² too high on average, and their differences hardly beat predicting none (1.15 against 1.26 J/m²). The work functions of 41 faces, nearly all of elements, were 0.31 eV off, and 0.11 eV too low on average. Works between other compounds, and the distance, are unchecked. About a fifth of the library was added after this comparison: most of its magnets, ordered alloys and semimetals, every crystal of over 24 atoms, and those with Pr, Nd or a noble gas.", "properties": {"work of separation": {"bar": "missed, with an error in a change of 1.18 J/m², against a bar of 0.45 and 1.44 for predicting no change", "least_change_taken_as_resolved": "1.45 J/m²"}, "contact potential": {"bar": "missed, with an error in a change of 0.41 eV, against a bar of 0.30 and 0.82 for predicting no change", "least_change_taken_as_resolved": "0.45 eV"}}}, "warnings": ["Nothing tests how far the two crystals would react in time, or whether this interface could be grown. Other faces, endings or oxygen contents can give very different values."], "substrate": {"formula": "V3Sn", "space_group": "Pm-3n", "lattice_lengths_A": [4.928, 4.928, 4.928], "face": "(100)", "cells_in_the_ending": 1, "outer_planes_before_relaxing": "V, V₂Sn at 1.2 Å, V at 2.5 Å", "on_the_relaxed_bare_face": "each element's outermost atom lies at a depth of 0.0 Å for V and 0.9 Å for Sn", "bare_work_function_eV": 3.7}, "film": {"formula": "Ti5Si3", "space_group": "P6_3/mcm", "lattice_lengths_A": [7.44, 7.44, 5.104], "face": "(10-10)", "cells_in_the_ending": 1, "outer_planes_before_relaxing": "Ti₂, Ti₂ at 0.5 Å, Si₂ at 0.9 Å, Si₂ at 2.3 Å", "on_the_relaxed_bare_face": "each element's outermost atom lies at a depth of 0.0 Å for Ti and 0.8 Å for Si", "note": "The lattice lengths are the unstrained crystal's, and the bare levels the strained film's.", "bare_work_function_eV": 3.92}, "fit": "2 cells of Ti₅Si₃(10-10) on 3 of V₃Sn(100), with [0001] along [010], in 72.8 Å² and 124 atoms; the film is strained by −0.7% and −3.5% in the plane and +1.1% along its normal", "values": {"work_of_separation_J_per_m2": 4.2, "shortest_distance_across_A": 2.4, "contact_potential_eV": 0.22}, "standard_errors": {}, "definitions": {"work_of_separation_J_per_m2": "The energy to part the interface into two relaxed slabs, with the film still strained.", "shortest_distance_across_A": "The shortest distance between an atom of the substrate and one of the film.", "contact_potential_eV": "The film's work function less the substrate's, on the bare faces that join."}, "search": ["the learned potential PET-MAD, with D3's dispersion, relaxed 48 placings of 6 pairs of endings, and has a work of separation of 4.49 J/m² for this one", "V₃Sn ends, before relaxing and in one cell of its face, in V, V₂Sn at 1.2 Å, V at 2.5 Å", "Ti₅Si₃ ends, before relaxing and in one cell of its face, in Ti₂, Ti₂ at 0.5 Å, Si₂ at 0.9 Å, Si₂ at 2.3 Å"], "other_endings": ["in the same DFT with Ti₅Si₃ ending in Si₂, Ti₂ at 0.4 Å, Ti₂ at 0.9 Å, Ti₂Si₂ at 2.5 Å, which ranks 0.42 J/m² behind: contact potential +0.95 eV and work of separation 3.66 J/m², with a bare work function of 4.65 eV for Ti₅Si₃ and Si–V nearest across (its joined cell's furthest atom, of V, moved 0.66 Å)", "in the same DFT with Ti₅Si₃ ending in Ti₂Si₂, Ti₂ at 1.6 Å, Ti₂ at 2.1 Å, Si₂ at 2.5 Å, which ranks 0.59 J/m² behind: contact potential +0.23 eV and work of separation 3.62 J/m², with a bare work function of 3.93 eV for Ti₅Si₃ and Si–V nearest across (its joined cell's furthest atom, of V, moved 1.42 Å; less sure, for a rearranged joined cell)"], "bonding": "shortest distance across 2.40 Å (Si–V, the film's atom first); contacts within 1.17 times their covalent radii and 0.7 Å of both atoms' shortest: Si–V 5.5 per nm² at 2.40–2.69 Å, Ti–V 24.7 per nm² at 2.42–3.37 Å, Ti–Sn 8.2 per nm² at 2.76–3.11 Å", "structure": {"cell_A": [[4.928, 0.0, 0.0], [0.0, 14.783, 0.0], [0.0, 0.0, 38.4]], "symbols": "V V Sn V V V Sn V V V Sn V V V Sn V V V Sn V V V Sn V V V Sn V V V Sn V V V Sn V V V Sn V V V Sn V V V Sn V V V Sn V V V Sn V V V Sn V Ti Ti Si Si Ti Ti Ti Ti Si Si Si Si Ti Ti Ti Ti Ti Ti Si Si Ti Ti Ti Ti Si Si Si Si Ti Ti Ti Ti Ti Ti Si Si Ti Ti Ti Ti Si Si Si Si Ti Ti Ti Ti Ti Ti Si Si Ti Ti Ti Ti Si Si Si Si Ti Ti Ti Ti", "substrate_atoms": 60, "positions_from_the_learned_potential_A": [[0.95, 14.77, 7.57], [3.97, 14.77, 7.57], [2.46, 2.45, 7.35], [4.92, 2.45, 8.69], [2.46, 1.25, 9.93], [2.46, 3.66, 9.92], [4.92, 14.77, 10.05], [4.93, 2.45, 11.16], [1.23, 0.0, 12.43], [3.7, 0.0, 12.43], [2.46, 2.46, 12.43], [4.92, 2.46, 13.62], [2.39, 1.22, 14.84], [2.48, 3.71, 14.83], [4.84, 14.76, 14.83], [4.74, 2.46, 16.01], [1.2, 0.03, 17.16], [3.69, 0.14, 17.35], [2.2, 2.47, 17.33], [4.59, 2.49, 18.34], [0.95, 4.91, 7.57], [3.97, 4.91, 7.57], [2.46, 7.37, 7.35], [4.92, 7.38, 8.69], [2.46, 6.18, 9.93], [2.46, 8.58, 9.92], [4.92, 4.91, 10.05], [4.93, 7.38, 11.16], [1.23, 4.93, 12.43], [3.7, 4.93, 12.43], [2.46, 7.39, 12.43], [0.02, 7.44, 13.66], [2.51, 6.17, 14.88], [2.41, 8.6, 14.92], [0.03, 4.95, 14.81], [0.37, 7.38, 16.11], [1.36, 4.98, 17.14], [3.85, 4.74, 17.24], [2.94, 7.38, 17.48], [0.55, 6.67, 18.45], [0.95, 9.84, 7.57], [3.97, 9.84, 7.57], [2.46, 12.3, 7.35], [4.92, 12.31, 8.69], [2.46, 11.11, 9.93], [2.46, 13.51, 9.92], [4.92, 9.84, 10.05], [4.93, 12.31, 11.16], [1.23, 9.86, 12.43], [3.7, 9.86, 12.43], [2.46, 12.32, 12.43], [0.01, 12.28, 13.69], [2.39, 11.07, 14.84], [2.39, 13.54, 14.84], [4.85, 9.85, 15.0], [0.12, 12.34, 16.12], [1.34, 9.64, 17.39], [3.84, 9.98, 18.0], [2.6, 12.28, 17.29], [0.38, 13.34, 18.45], [3.48, 2.8, 30.9], [1.02, 13.79, 30.9], [3.49, 0.15, 31.05], [1.01, 1.66, 31.05], [3.48, 12.94, 29.43], [1.01, 3.65, 29.43], [4.71, 0.9, 28.86], [2.25, 0.9, 28.87], [1.02, 13.42, 28.45], [3.48, 3.16, 28.45], [3.48, 14.23, 27.08], [1.02, 2.35, 27.08], [4.71, 11.99, 26.67], [2.25, 11.99, 26.67], [1.02, 14.76, 26.15], [3.48, 1.83, 26.16], [3.47, 13.89, 24.54], [1.03, 2.71, 24.52], [3.48, 3.82, 24.54], [1.01, 12.78, 24.54], [3.5, 1.84, 22.94], [0.98, 0.01, 22.98], [4.73, 4.61, 22.42], [2.27, 4.59, 22.36], [1.04, 2.34, 21.94], [3.42, 14.27, 22.01], [3.6, 3.11, 20.64], [1.03, 13.45, 20.77], [4.71, 0.79, 20.19], [2.24, 0.93, 19.92], [1.16, 3.83, 19.74], [3.39, 12.94, 19.83], [3.48, 10.2, 30.9], [1.02, 6.4, 30.9], [3.49, 7.54, 31.05], [1.01, 9.05, 31.05], [3.48, 5.54, 29.43], [1.01, 11.04, 29.43], [4.71, 8.29, 28.86], [2.25, 8.29, 28.87], [1.02, 6.03, 28.45], [3.48, 10.55, 28.45], [3.48, 6.84, 27.08], [1.02, 9.74, 27.08], [4.71, 4.6, 26.67], [2.25, 4.6, 26.67], [1.02, 7.37, 26.15], [3.48, 9.22, 26.16], [3.49, 6.5, 24.53], [1.01, 10.1, 24.53], [3.48, 11.2, 24.55], [1.03, 5.39, 24.54], [3.48, 9.24, 22.92], [1.0, 7.41, 22.99], [4.69, 11.98, 22.42], [2.25, 11.97, 22.41], [1.02, 9.74, 21.98], [3.46, 6.89, 21.97], [3.5, 10.55, 20.58], [0.99, 6.15, 20.75], [4.7, 8.36, 20.14], [2.23, 8.36, 20.08], [1.05, 11.06, 19.67], [3.42, 5.53, 19.75]], "relaxed_positions_A": [[0.95, 14.77, 7.57], [3.97, 14.77, 7.57], [2.46, 2.45, 7.35], [4.92, 2.45, 8.69], [2.46, 1.25, 9.93], [2.46, 3.66, 9.92], [4.92, 14.77, 10.05], [4.93, 2.45, 11.16], [1.23, 0.0, 12.43], [3.7, 0.0, 12.43], [2.46, 2.46, 12.43], [4.92, 2.45, 13.63], [2.4, 1.25, 14.87], [2.47, 3.68, 14.87], [4.84, 14.78, 14.84], [4.82, 2.49, 16.1], [1.27, 0.03, 17.14], [3.73, 0.1, 17.39], [2.3, 2.47, 17.4], [4.72, 2.17, 18.4], [0.95, 4.91, 7.57], [3.97, 4.91, 7.57], [2.46, 7.37, 7.35], [4.92, 7.38, 8.69], [2.46, 6.18, 9.93], [2.46, 8.58, 9.92], [4.92, 4.91, 10.05], [4.93, 7.38, 11.16], [1.23, 4.93, 12.43], [3.7, 4.93, 12.43], [2.46, 7.39, 12.43], [0.01, 7.43, 13.68], [2.49, 6.2, 14.91], [2.46, 8.58, 14.9], [0.02, 4.94, 14.81], [0.37, 7.35, 16.12], [1.4, 4.97, 17.15], [3.87, 4.75, 17.27], [2.94, 7.38, 17.5], [0.56, 6.63, 18.5], [0.95, 9.84, 7.57], [3.97, 9.84, 7.57], [2.46, 12.3, 7.35], [4.92, 12.31, 8.69], [2.46, 11.11, 9.93], [2.46, 13.51, 9.92], [4.92, 9.84, 10.05], [4.93, 12.31, 11.16], [1.23, 9.86, 12.43], [3.7, 9.86, 12.43], [2.46, 12.32, 12.43], [0.01, 12.29, 13.72], [2.43, 11.09, 14.87], [2.4, 13.52, 14.89], [4.9, 9.86, 15.02], [0.17, 12.36, 16.15], [1.3, 9.63, 17.47], [3.84, 9.95, 18.06], [2.63, 12.25, 17.34], [0.42, 13.35, 18.52], [3.45, 2.8, 31.01], [0.99, 13.78, 31.0], [3.46, 0.14, 31.15], [0.98, 1.65, 31.15], [3.46, 12.93, 29.54], [0.99, 3.64, 29.54], [4.69, 0.9, 28.97], [2.22, 0.89, 28.98], [0.99, 13.42, 28.55], [3.45, 3.16, 28.56], [3.46, 14.23, 27.19], [0.99, 2.35, 27.19], [4.69, 11.98, 26.77], [2.22, 11.98, 26.77], [1.0, 14.75, 26.26], [3.45, 1.82, 26.26], [3.43, 13.88, 24.64], [1.0, 2.69, 24.61], [3.45, 3.81, 24.62], [0.98, 12.76, 24.64], [3.46, 1.82, 23.03], [0.92, 0.0, 23.08], [4.69, 4.59, 22.49], [2.24, 4.58, 22.43], [0.99, 2.33, 22.03], [3.33, 14.25, 22.1], [3.58, 3.1, 20.66], [1.07, 13.45, 20.85], [4.68, 0.75, 20.35], [2.22, 0.92, 20.0], [1.11, 3.82, 19.77], [3.41, 12.91, 19.91], [3.45, 10.19, 31.01], [0.99, 6.39, 31.0], [3.46, 7.53, 31.15], [0.98, 9.04, 31.15], [3.46, 5.54, 29.54], [0.99, 11.04, 29.54], [4.69, 8.29, 28.97], [2.22, 8.29, 28.98], [0.99, 6.03, 28.55], [3.45, 10.55, 28.56], [3.46, 6.83, 27.19], [0.99, 9.74, 27.19], [4.69, 4.59, 26.77], [2.22, 4.59, 26.77], [1.0, 7.36, 26.26], [3.45, 9.21, 26.26], [3.46, 6.5, 24.62], [0.99, 10.07, 24.62], [3.46, 11.2, 24.64], [1.01, 5.37, 24.62], [3.45, 9.22, 23.02], [0.98, 7.4, 23.07], [4.68, 11.98, 22.49], [2.23, 11.93, 22.49], [0.97, 9.72, 22.05], [3.44, 6.88, 22.05], [3.52, 10.53, 20.65], [0.95, 6.13, 20.81], [4.68, 8.33, 20.2], [2.21, 8.34, 20.14], [1.06, 11.07, 19.76], [3.39, 5.53, 19.8]], "largest_force_eV_per_A": 0.048}, "run_times": ["structure search with the learned potential PET-MAD and D3 (124 atoms): 277 s on 16 vCPUs (AMD EPYC).", "r²SCAN+rVV10 relaxation of a slab in our DFT code, 7 runs (60 to 124 atoms): 121 to 1,605 s each on 16 vCPUs (Intel Xeon).", "r²SCAN+rVV10 single point of a slab in our DFT code, 7 runs (60 to 124 atoms): 41 to 524 s each on 16 vCPUs (AMD EPYC, Intel Xeon)."]}